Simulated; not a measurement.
{"material": "amorphous SiO₂/largely crystalline HfO₂ with an oxide layer of 75% W and 25% Rb", "family": "dipole layers between amorphous silica and largely crystalline hafnia", "design": {"dopant": "W", "codopant": "Rb", "share": 25}, "added_cations_1e14_per_cm2": {"Rb": 1.81, "W": 5.44}, "method": "Learned potentials made this structure. NEP89 quenched the two films, and PET-MAD relaxed them, and then, with every mass set to 25 u, melted the middle of the stack at 5000 K, held it at 3200 K for 4.5 ps, cooled it to 1400 K in 9 ps and then to 100 K, and relaxed it. r²SCAN at 500 eV (PAW, Γ point, dipole correction) then relaxed it for up to 12 steps, towards 0.12 eV/Å. Atoms tagged 0 stayed where the potentials put them, and those tagged 2 moved as one body. The undoped stacks' and crystalline oxides' values were calculated beforehand in the DFT code, with the same PAW files. A threshold shift is the vacuum step of a blank, which is the same stack with a layer of HfO₂, less this stack's.", "check_against_measurements": "This method missed its check: for six elements, differences between mean shifts were 0.32 V off, where 0.25 was allowed and predicting no change gives 0.44. That supports a large change's direction, and not its size. The other quantities are unchecked. No measured shift was compared for Rb. No measured shift was compared for W.", "limits": "There is no silicon channel, gate metal or fixed charge, and the layer was put at the interface by hand. The potentials have no explicit long-range electrostatics. PET-MAD's energies favour large dipoles more than r²SCAN's do, so it probably exaggerates differences between layers. The slab's free faces can set its gap. The melt's height is fixed by an assumed volume for each oxide, which the added thickness mostly repeats.", "note": "This is one small glass. Its step scatters from glass to glass by 0.6 to 1.2 V, depending on the layer, so only the mean of many is a prediction. A state's shares are as the DFT code divides it among the atoms, and another division would give other shares.", "zero_of_the_shifts": "The blank only adds HfO₂ to HfO₂, which should shift nothing, yet its vacuum step lies 0.26 ± 0.05 V from that of the stack with no layer, for an unknown cause. So the zero of these shifts is unsure by about that much, and those from the blank were mostly more negative than the measured ones.", "threshold_shift_of_all_cells_V": {"mean": -0.943, "standard_error": 0.091, "cells": 125, "mean_from_the_stack_with_no_layer": -0.665}, "r2SCAN": {"vacuum_step_hafnia_less_silica_eV": -0.286, "slab_gap_eV": 3.046, "highest_filled_state_shares": {"Si": 0.0, "O": 0.95, "Hf": 0.04, "W": 0.01, "Rb": 0.0}, "lowest_empty_state_shares": {"Si": 0.0, "O": 0.39, "Hf": 0.05, "W": 0.56, "Rb": 0.0}, "threshold_shift_V": -1.315, "largest_force_left_eV_per_angstrom": 0.111, "dopants": {"Rb": {"effective_coordination_number": 4.7, "oxygen_bond_angstrom": 2.865, "share_of_its_oxygens_on_Si": 0.3, "share_of_its_oxygens_on_Hf": 0.4}, "W": {"effective_coordination_number": 4.37, "oxygen_bond_angstrom": 1.829, "share_of_its_oxygens_on_Si": 0.04, "share_of_its_oxygens_on_Hf": 0.65}}, "Si_O_Si_bridges": 47, "oxygens_on_one_Si": 2, "O_O_bonds": 0}, "structure_from_the_learned_potentials": {"cell_angstrom": [10.5, 10.5, 30.0], "elements": "Si Si Si Si O Si O O O O O O O O Si O Si O O O O Si Si O Si O Si Si O Si O Si O O Si O O Si Si O Si O O O Si O Si O O O O O O O O Si O O O Si O O O O O O Si O O O Si O O O O Hf Hf Hf O O Hf O Hf O Hf O O Hf O O Hf Hf O O Hf Hf O O Hf Hf O O O O Hf O O Hf O Hf O O Hf O O O O O O O Hf O O O O Hf Hf O O O O O Hf Hf O O O O O O O O Hf Hf W O O O W Rb O O O W O O O O O O O O W Rb W O O W O O O", "tags": "101101010100101010011001100100000010100100011100110111110010110101011110122222222111122111122121111111221112212121212212111211212211122212122222111111111111111111111111111", "positions_angstrom": [[5.302, 1.056, 10.833], [0.029, 0.477, 6.102], [3.136, 2.716, 11.604], [1.25, 1.267, 9.719], [0.359, 4.674, 5.463], [9.378, 2.736, 10.787], [9.82, 3.483, 7.485], [8.969, 1.372, 11.573], [0.684, 6.24, 7.672], [6.635, 0.323, 11.404], [0.181, 1.954, 5.45], [3.672, 9.9, 7.754], [9.612, 7.745, 9.814], [10.15, 7.222, 5.474], [4.839, 3.674, 9.373], [7.643, 7.976, 5.552], [10.236, 6.416, 8.998], [6.54, 6.491, 7.35], [8.519, 3.264, 5.182], [4.456, 10.333, 10.156], [0.772, 8.114, 11.764], [5.299, 6.483, 8.362], [2.772, 0.63, 7.153], [2.624, 3.765, 12.732], [8.185, 0.022, 11.088], [7.267, 3.893, 7.404], [9.726, 9.904, 8.623], [2.266, 5.313, 13.201], [4.418, 3.445, 7.853], [9.18, 8.419, 5.978], [9.658, 9.838, 5.303], [4.358, 3.107, 6.283], [4.987, 6.878, 5.271], [2.139, 1.494, 8.381], [9.65, 5.182, 12.835], [1.559, 10.446, 6.31], [0.915, 6.016, 16.922], [0.732, 6.16, 6.042], [6.57, 6.749, 5.761], [5.143, 7.967, 9.039], [3.713, 6.039, 5.934], [9.44, 8.628, 7.597], [3.912, 6.239, 7.538], [5.662, 2.308, 9.817], [3.971, 9.106, 9.205], [2.748, 6.362, 11.985], [8.556, 4.02, 8.359], [9.779, 0.637, 7.547], [4.438, 1.799, 12.006], [9.103, 6.578, 12.17], [2.232, 6.563, 5.541], [0.135, 2.42, 9.842], [5.468, 5.215, 9.42], [8.789, 9.217, 11.884], [8.258, 3.229, 9.726], [9.689, 7.92, 11.454], [7.074, 5.351, 5.111], [8.817, 5.601, 8.682], [9.65, 3.945, 11.796], [9.993, 3.36, 5.874], [0.946, 6.118, 10.101], [2.102, 1.548, 11.08], [3.708, 4.437, 5.586], [0.549, 10.26, 9.572], [3.584, 1.677, 6.194], [0.652, 5.413, 13.338], [7.146, 3.866, 5.78], [3.545, 3.677, 10.348], [2.763, 8.237, 9.956], [8.403, 10.214, 9.519], [1.871, 7.23, 10.914], [5.812, 2.971, 5.549], [3.121, 5.447, 18.883], [0.882, 6.632, 24.836], [7.885, 6.632, 24.829], [4.385, 0.013, 23.358], [6.134, 2.678, 24.459], [7.884, 0.015, 23.36], [6.134, 4.148, 23.066], [9.637, 6.677, 22.873], [9.634, 2.678, 24.465], [10.365, 3.766, 16.072], [2.914, 5.935, 16.648], [2.596, 0.03, 19.238], [1.044, 9.267, 19.825], [6.136, 6.676, 22.873], [9.635, 4.149, 23.075], [7.149, 1.705, 17.38], [0.826, 7.922, 21.243], [8.098, 2.381, 15.556], [7.687, 9.6, 19.162], [7.885, 5.263, 23.356], [7.88, 3.826, 24.886], [0.874, 5.39, 21.19], [0.885, 5.265, 23.361], [4.102, 9.128, 18.405], [5.555, 3.908, 14.809], [0.917, 0.163, 21.313], [2.54, 6.42, 20.691], [4.761, 4.309, 19.227], [6.47, 3.361, 20.253], [5.433, 3.138, 17.686], [2.631, 1.429, 22.876], [2.633, 9.401, 23.075], [9.757, 1.456, 20.605], [4.08, 2.715, 20.263], [3.443, 1.907, 14.779], [0.882, 0.016, 23.362], [6.136, 1.426, 22.876], [6.37, 6.891, 20.713], [2.631, 6.68, 22.878], [0.947, 2.356, 20.1], [4.384, 5.264, 23.357], [9.132, 3.424, 20.857], [4.386, 6.63, 24.832], [3.346, 3.954, 16.64], [9.633, 9.4, 23.07], [4.385, 3.823, 24.884], [4.37, 0.302, 21.292], [6.135, 9.398, 23.069], [5.919, 1.432, 20.757], [8.125, 8.001, 20.593], [7.924, 5.51, 21.228], [0.884, 1.383, 24.837], [5.582, 6.259, 16.324], [9.737, 6.686, 20.755], [2.634, 2.677, 24.462], [8.482, 2.2, 19.015], [7.883, 9.074, 24.886], [0.881, 9.075, 24.887], [5.723, 8.493, 19.683], [3.391, 7.714, 17.231], [2.581, 1.442, 20.68], [2.633, 7.928, 24.463], [4.385, 9.072, 24.886], [0.884, 3.826, 24.889], [9.717, 10.19, 19.47], [7.884, 1.383, 24.835], [4.453, 5.682, 21.137], [4.384, 1.381, 24.831], [2.634, 4.15, 23.073], [9.634, 1.429, 22.879], [6.135, 7.926, 24.459], [9.633, 7.927, 24.459], [3.297, 0.034, 15.034], [7.882, 3.908, 17.547], [1.693, 10.128, 14.529], [0.032, 7.637, 18.939], [4.654, 2.896, 15.857], [5.407, 6.992, 13.237], [8.073, 0.01, 17.391], [6.111, 0.582, 18.947], [8.107, 7.849, 17.912], [9.939, 7.021, 17.272], [5.795, 8.875, 17.129], [5.656, 1.338, 16.016], [9.283, 5.471, 19.058], [4.396, 9.533, 14.132], [8.664, 4.743, 14.043], [2.916, 5.8, 14.584], [6.412, 5.57, 19.183], [7.293, 8.087, 14.938], [8.722, 4.056, 15.821], [9.357, 10.404, 14.732], [6.794, 7.539, 16.507], [8.588, 6.043, 16.322], [10.279, 8.363, 16.285], [8.122, 4.088, 19.558], [7.723, 0.394, 21.086], [3.436, 10.301, 16.806], [2.873, 8.118, 19.745]]}, "structure_after_r2SCAN": {"cell_angstrom": [10.5, 10.5, 30.0], "elements": "Si Si Si Si O Si O O O O O O O O Si O Si O O O O Si Si O Si O Si Si O Si O Si O O Si O O Si Si O Si O O O Si O Si O O O O O O O O Si O O O Si O O O O O O Si O O O Si O O O O Hf Hf Hf O O Hf O Hf O Hf O O Hf O O Hf Hf O O Hf Hf O O Hf Hf O O O O Hf O O Hf O Hf O O Hf O O O O O O O Hf O O O O Hf Hf O O O O O Hf Hf O O O O O O O O Hf Hf W O O O W Rb O O O W O O O O O O O O W Rb W O O W O O O", "tags": "101101010100101010011001100100000010100100011100110111110010110101011110122222222111122111122121111111221112212121212212111211212211122212122222111111111111111111111111111", "positions_angstrom": [[5.334, 1.055, 10.811], [0.029, 0.477, 6.102], [3.133, 2.68, 11.578], [1.253, 1.227, 9.708], [0.359, 4.674, 5.463], [9.423, 2.734, 10.752], [9.82, 3.483, 7.485], [9.007, 1.393, 11.574], [0.684, 6.24, 7.672], [6.666, 0.338, 11.39], [0.181, 1.954, 5.45], [3.672, 9.9, 7.754], [9.617, 7.749, 9.806], [10.15, 7.222, 5.474], [4.845, 3.667, 9.37], [7.643, 7.976, 5.552], [10.239, 6.415, 9.0], [6.54, 6.491, 7.35], [8.519, 3.264, 5.182], [4.493, 10.331, 10.131], [0.805, 8.116, 11.748], [5.299, 6.483, 8.362], [2.772, 0.63, 7.153], [2.612, 3.72, 12.695], [8.219, 0.04, 11.103], [7.267, 3.893, 7.404], [9.726, 9.904, 8.623], [2.34, 5.283, 13.157], [4.418, 3.445, 7.853], [9.18, 8.419, 5.978], [9.658, 9.838, 5.303], [4.358, 3.107, 6.283], [4.987, 6.878, 5.271], [2.139, 1.494, 8.381], [9.759, 5.157, 12.758], [1.559, 10.446, 6.31], [1.331, 5.685, 16.796], [0.732, 6.16, 6.042], [6.57, 6.749, 5.761], [5.158, 7.97, 9.028], [3.713, 6.039, 5.934], [9.44, 8.628, 7.597], [3.912, 6.239, 7.538], [5.688, 2.312, 9.799], [3.985, 9.107, 9.199], [2.789, 6.328, 11.923], [8.556, 4.02, 8.359], [9.779, 0.637, 7.547], [4.444, 1.778, 11.963], [9.157, 6.555, 12.141], [2.232, 6.563, 5.541], [0.122, 2.354, 9.764], [5.47, 5.212, 9.416], [8.833, 9.222, 11.876], [8.268, 3.232, 9.728], [9.721, 7.914, 11.444], [7.074, 5.351, 5.111], [8.817, 5.601, 8.682], [9.857, 3.984, 11.645], [9.993, 3.36, 5.874], [0.957, 6.126, 10.085], [2.088, 1.515, 11.071], [3.708, 4.437, 5.586], [0.569, 10.216, 9.546], [3.584, 1.677, 6.194], [0.73, 5.451, 13.33], [7.146, 3.866, 5.78], [3.544, 3.645, 10.326], [2.779, 8.239, 9.939], [8.421, 10.233, 9.527], [1.898, 7.223, 10.898], [5.812, 2.971, 5.549], [3.598, 5.218, 18.68], [1.359, 6.321, 24.604], [8.362, 6.32, 24.597], [4.862, -0.298, 23.127], [6.611, 2.366, 24.227], [8.361, -0.297, 23.128], [6.611, 3.837, 22.834], [10.113, 6.365, 22.642], [10.11, 2.366, 24.234], [10.695, 3.513, 15.646], [3.387, 5.749, 16.534], [3.024, -0.239, 18.993], [1.499, 8.959, 19.593], [6.612, 6.364, 22.641], [10.112, 3.837, 22.843], [7.536, 1.355, 17.148], [1.286, 7.603, 21.0], [8.473, 2.032, 15.299], [8.153, 9.27, 18.949], [8.362, 4.951, 23.124], [8.357, 3.514, 24.654], [1.349, 5.089, 20.953], [1.362, 4.953, 23.13], [4.554, 8.913, 18.266], [5.986, 3.694, 14.664], [1.387, -0.154, 21.079], [3.009, 6.154, 20.495], [5.208, 4.033, 19.042], [6.916, 3.073, 20.057], [5.831, 2.832, 17.503], [3.108, 1.117, 22.644], [3.11, 9.09, 22.843], [10.218, 1.138, 20.381], [4.538, 2.419, 20.055], [3.798, 1.729, 14.619], [1.359, -0.296, 23.13], [6.613, 1.114, 22.644], [6.846, 6.578, 20.495], [3.107, 6.368, 22.646], [1.397, 2.04, 19.857], [4.861, 4.952, 23.126], [9.613, 3.117, 20.623], [4.863, 6.318, 24.6], [3.742, 3.722, 16.453], [10.11, 9.088, 22.838], [4.862, 3.511, 24.652], [4.836, -0.014, 21.042], [6.612, 9.086, 22.837], [6.381, 1.121, 20.533], [8.596, 7.677, 20.38], [8.391, 5.187, 20.994], [1.36, 1.071, 24.605], [5.7, 5.927, 16.359], [10.202, 6.359, 20.52], [3.111, 2.365, 24.23], [8.868, 1.847, 18.825], [8.36, 8.762, 24.655], [1.358, 8.763, 24.655], [6.202, 8.17, 19.465], [3.667, 7.574, 17.118], [3.032, 1.149, 20.456], [3.11, 7.616, 24.231], [4.862, 8.76, 24.654], [1.361, 3.514, 24.657], [10.177, 9.893, 19.237], [8.361, 1.071, 24.604], [4.934, 5.366, 20.91], [4.86, 1.069, 24.599], [3.111, 3.838, 22.841], [10.11, 1.117, 22.648], [6.611, 7.614, 24.227], [10.11, 7.615, 24.228], [3.713, -0.144, 14.875], [8.297, 3.512, 17.322], [2.082, 9.941, 14.478], [0.431, 7.36, 18.703], [5.05, 2.681, 15.693], [5.541, 6.828, 13.048], [8.492, -0.316, 17.164], [6.521, 0.238, 18.72], [8.47, 7.512, 17.713], [10.325, 6.637, 17.08], [6.174, 8.528, 16.894], [6.032, 1.092, 15.779], [9.729, 5.126, 18.814], [4.742, 9.39, 13.853], [8.751, 4.554, 13.867], [3.141, 5.709, 14.467], [6.889, 5.262, 18.945], [7.521, 7.515, 14.785], [9.021, 3.73, 15.562], [9.832, 10.126, 14.638], [7.086, 7.094, 16.404], [8.924, 5.664, 16.196], [10.604, 7.923, 15.995], [8.568, 3.744, 19.335], [8.177, 0.07, 20.862], [3.958, 10.093, 16.62], [3.383, 7.884, 19.64]]}, "run_times": ["melt and quench of 2 cells with the learned potential PET-MAD, 64 runs (171 atoms): 2,789 to 5,677 s each on 4 vCPUs (AMD EPYC, Intel Xeon).", "r²SCAN relaxation, 128 runs (171 atoms): 146 to 1,477 s each on 16 vCPUs (AMD EPYC, Intel Xeon).", "HSE06 single point, 4 runs (171 atoms): 483 to 1,180 s each on 16 vCPUs (AMD EPYC, Intel Xeon)."]}